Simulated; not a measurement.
{"formula": "KRuV2O8", "space_group": "C2/m", "property": "band gap", "method": {"name": "HSE06, without phonons or spin–orbit coupling", "program": "dft", "known_error": "In our one test on a magnet of a 4d or 5d metal HSE06's gap was about 2 eV wider than the measured one, and in 44 magnetic insulators of 3d metals it missed by 0.7 eV on average."}, "notes": ["Whether the gap is direct is judged in the zone of the magnetic cell, which is twice as large as the crystal's primitive cell and folds its bands.", "The remaining notes are on the crystal's structure and ground state.", "r²SCAN can choose the wrong magnetic order, or give one to a crystal that really has none."], "caution": "The crystal's structure or ground state is in some doubt; see the notes after the results.", "structure": {"cell": {"a": 8.744, "b": 5.592, "c": 7.65, "beta": 93.65}, "sites": [["K", "2a", 0, 0, 0], ["Ru", "2c", 0, 0, 0.5], ["V", "4i", 0.3698, 0, 0.7035], ["O", "4i", 0.2177, 0, 0.5489], ["O", "4i", 0.3137, 0, 0.9001], ["O", "8j", 0.0198, 0.2401, 0.3223]], "relaxed_in": "r²SCAN", "starting_structure": "a calculated one from the Alexandria database"}, "values": {"band_gap_eV": 2.26, "gap_type": "indirect, but nearly direct", "least_direct_gap_eV": 2.27}, "ground_state": {"method": "r²SCAN", "program": "dft", "energy_above_hull_meV_per_atom": 15, "band_gap_eV": 1.06, "magnetic_order": "antiferromagnetic"}, "notes_on_the_results": {"notes": ["The remaining notes are on the crystal's structure and ground state.", "The crystal's relaxation began in space group P-3m1 with 12 atoms in the primitive cell, and didn't keep that symmetry.", "The ground state leaves out spin–orbit coupling, which is strong on Ru, and can change or remove the moments, and with them the order and any gap."]}, "run_times": {"this_property": ["HSE06 single point with band energies (24 atoms, 24 k-points, bands at 6 k-points, spin-polarised): 2.9 min on 16 vCPUs (Intel Xeon).", "PBEsol+U single point (24 atoms, 12 k-points, spin-polarised): 69 s on 4 vCPUs (Intel Xeon).", "PBEsol+U single point (24 atoms, 12 k-points, spin-polarised): 16 s on 16 vCPUs (Intel Xeon).", "HSE06 single point with band energies, 2 runs (24 atoms, 24 k-points, bands at 6 k-points, spin-polarised): 11 to 22 min each on 16 vCPUs (Intel Xeon).", "PBEsol+U search for the lowest filling of the orbitals (24 atoms, 12 k-points, spin-polarised, light settings): 16 s on 4 vCPUs (Intel Xeon).", "Together these used 9.9 vCPU-hours."]}}